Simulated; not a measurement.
{"formula": "Cu6InO8Cl", "space_group": "Fm-3m", "property": "band gap", "method": {"name": "HSE06, without phonons or spin–orbit coupling", "program": "dft", "known_error": "In our tests HSE06 and r²SCAN disagreed on which magnets are half-metals, as on Co₂MnSi and Co₂FeSi, and we have no test of one spin's gap against measurement."}, "notes": ["HSE06 exaggerates a metal's splitting of the spins, and can make a half-metal of one that really has no such gap, or no moments.", "The calculation keeps the crystal's symmetry, so it could miss a gap that needs orbitals or charges to order, or atoms to pair.", "The remaining notes are on the crystal's structure and ground state.", "Without a U, r²SCAN can turn an insulating oxide or halide with moments into a metal.", "r²SCAN can give a metal moments that are too large, or that the real one lacks, and can choose the wrong order."], "caution": "The crystal's structure or ground state is in some doubt; see the notes after the results.", "structure": {"cell": {"a": 9.099}, "sites": [["Cu", "24d", 0, 0.25, 0.25], ["In", "4a", 0, 0, 0], ["Cl", "4b", 0.5, 0.5, 0.5], ["O", "32f", 0.1427, 0.1427, 0.1427]], "relaxed_in": "r²SCAN", "starting_structure": "a calculated one from the Materials Project"}, "values": {"band_gap_eV": 0.0, "gap_of_one_spin_eV": 2.46, "sizes_of_the_largest_moments_within_atomic_spheres_μB": {"Cu": 0.72}}, "ground_state": {"method": "r²SCAN", "program": "dft", "energy_above_hull_meV_per_atom": 0, "band_gap_eV": 0.0, "magnetic_order": "ferrimagnetic", "kind_of_order_is_decided_in_this_method": false}, "notes_on_the_results": {"notes": ["It is a half-metal in HSE06: the minority spin has a gap of 2.46 eV, with the Fermi level about 0.7 eV above the gap's lower edge.", "In r²SCAN it isn't a half-metal.", "The remaining notes are on the crystal's structure and ground state.", "The magnetic order is undecided, since the lowest states are too close to rank with confidence.", "In its magnetic order, a distortion strains the crystal by up to 0.5% and shifts atoms by up to 0.03 Å, which is averaged out in the structure that is given."]}, "run_times": {"this_property": ["HSE06 single point with band energies, 2 runs (16 atoms, 75 k-points, bands at 8 k-points, spin-polarised): 6.0 to 18 min each on 16 vCPUs (AMD EPYC).", "PBEsol+U single point, 2 runs (16 atoms, 16 k-points, spin-polarised): 7 to 8 s each on 4 vCPUs (AMD EPYC).", "PBEsol+U search for the lowest filling of the orbitals (16 atoms, 16 k-points, spin-polarised, light settings): 10 s on 4 vCPUs (AMD EPYC).", "Together these used 6.4 vCPU-hours."]}}